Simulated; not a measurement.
{"formula": "Ag10Si3S11", "space_group": "P-1", "property": "self-trapping of a carrier as a small polaron", "of": {"carrier": "hole"}, "method": {"name": "r²SCAN supercell at one k-point, searched from several distortions in PBEsol, with the carrier's self-interaction avoided by taking its energy from an orbital of the distorted, neutral cell and its forces from a run with a twentieth of it", "program": "VASP 6.6.1, with our DFT code for the permittivities", "known_error": "In 34 cases in oxides and halides, of which only three were free holes, it agreed with measurement on whether a carrier traps itself."}, "notes": ["Only a few of the crystal's bonds and sites were distorted, so a trap elsewhere isn't ruled out.", "The remaining notes are on the crystal's structure and ground state.", "r²SCAN puts Cu's and Ag's filled d levels too high, so such a compound's gap is typically 0.6 to 1.1 eV too narrow, and can close."], "caution": "The crystal's structure or ground state is in some doubt; see the notes after the results.", "values": {"trapping_energy_eV": 0.0}, "structure": {"cell": {"a": 6.433, "b": 12.389, "c": 13.569, "alpha": 68.7, "beta": 80.06, "gamma": 79.15}, "sites": [["Ag", "2i", 0.0087, 0.2668, 0.3129], ["Ag", "2i", 0.0588, 0.687, 0.4706], ["Ag", "2i", 0.1143, 0.9625, 0.6534], ["Ag", "2i", 0.2051, 0.5852, 0.0357], ["Ag", "2i", 0.2349, 0.4007, 0.8316], ["Ag", "2i", 0.2864, 0.8375, 0.1225], ["Ag", "2i", 0.2851, 0.3615, 0.6297], ["Ag", "2i", 0.3278, 0.0234, 0.9009], ["Ag", "2i", 0.3916, 0.9674, 0.2989], ["Ag", "2i", 0.3367, 0.7308, 0.8108], ["Si", "2i", 0.1938, 0.1793, 0.0639], ["Si", "2i", 0.3024, 0.5137, 0.3021], ["Si", "2i", 0.4845, 0.2094, 0.4604], ["S", "2i", 0.0168, 0.5258, 0.6647], ["S", "2i", 0.0312, 0.3285, 0.1049], ["S", "2i", 0.1053, 0.0175, 0.1782], ["S", "2i", 0.1111, 0.2021, 0.911], ["S", "2i", 0.1945, 0.8639, 0.5141], ["S", "2i", 0.285, 0.1564, 0.609], ["S", "2i", 0.3232, 0.6796, 0.3084], ["S", "2i", 0.3954, 0.1718, 0.3365], ["S", "2i", 0.4704, 0.4962, 0.1577], ["S", "2i", 0.4705, 0.8186, 0.9456], ["S", "2i", 0.4819, 0.3963, 0.4295]], "relaxed_in": "r²SCAN", "starting_structure": "a calculated one from the Materials Project"}, "ground_state": {"method": "r²SCAN", "program": "our DFT code", "energy_above_hull_meV_per_atom": 0, "magnetic_order": "none"}, "notes_on_the_results": {"notes": ["The supercell has 96 atoms, and its images lie 12.8 Å apart. In that cell, at one mean-value k-point, away from Γ, VASP relaxed eight starting distortions with PBEsol, in which none bound the hole, and then the likeliest of them with r²SCAN. In r²SCAN, at that k-point, the undistorted cell's highest filled orbital is 52% on Ag and 48% on S, counting only what lies within spheres about the atoms.", "No self-trapped hole was found. From the likeliest starting structure it spread too far to count as localised in both functionals, even when the forces that it exerts on the atoms were artificially increased. So the trapping energy is given as 0. A large polaron, wider than the cell, isn't ruled out.", "A starting distortion around a single atom was calculated for Ag and S, and for no other element. A lower state may have been missed, since the starting structures covered two of the ten sites of Ag and two of the eleven sites of S.", "The remaining notes are on the crystal's structure and ground state.", "The crystal's relaxation moved far from the starting structure."]}, "run_times": {"this_property": ["Our DFT code, r²SCAN single point (48 atoms, 12 k-points): 7 s on 16 vCPUs (AMD EPYC).", "Our DFT code, r²SCAN DFPT Γ-point phonons, permittivity and Born charges with their ground state (48 atoms, 24 k-points, further k-points of its own for the field's response): 38 min on 16 vCPUs (Intel Xeon).", "Our DFT code, r²SCAN DFPT Γ-point phonons with their ground state (48 atoms, 72 k-points): 70 min on 16 vCPUs (Intel Xeon)."]}}